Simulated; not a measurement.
{"formula": "Cr3C", "space_group": "Pnma", "property": "dilute substitutional solute", "of": {"solute": "Mn"}, "method": {"name": "r²SCAN supercell, relaxed in a fixed cell and corrected for its strain", "program": "dft", "known_error": "In pure non-magnetic metals, plain r²SCAN missed 22 measured heats of solution by 0.13 eV on average and up to 0.5, 32 changes of volume by 0.6 Å³ and up to 3.8, with transition metals' the worst, and 18 bindings with a vacancy by 0.07 eV and up to 0.2, and all three heats at saturation were 0.3 to 0.7 eV too high; no compound was checked; no magnet was checked in this functional."}, "notes": ["One atom of Mn took the place of one of Cr or C in a ferrimagnetic supercell of 96 atoms that repeats every 9.5 Å, and the atoms were relaxed in the fixed cell. Each of three unlike sites was calculated.", "An element's sites are numbered in the order in which the structure lists them.", "The remaining notes are on the crystal's structure and ground state.", "r²SCAN puts the magnetic metals Cr, Fe and Co too low in energy beside many of their compounds, so one that has been made can seem unstable, most of all where that element is among its competing phases.", "r²SCAN can give a metal moments that are too large, or that the real one lacks, and can choose the wrong order."], "structure": {"cell": {"a": 5.195, "b": 6.581, "c": 4.56}, "sites": [["Cr", "4c", 0.0272, 0.25, 0.1538], ["Cr", "8d", 0.1764, 0.0571, 0.6594], ["C", "4c", 0.3744, 0.25, 0.9326]], "relaxed_in": "r²SCAN", "starting_structure": "a calculated one from the Materials Project"}, "values": {"replaces": "Cr", "site": ["Cr", "4c", 0.0272, 0.25, 0.1538], "heat_of_solution_from_its_element_eV": -0.11, "chemical_potential_of_the_replaced_atom_for_that_heat_from_its_element_eV": 0.0, "heat_of_solution_at_saturation_eV": 0.0, "change_of_volume_Å3_per_solute_atom": 0.9, "solute_moment_μB": 2.5}, "ground_state": {"method": "r²SCAN", "program": "dft", "energy_above_hull_meV_per_atom": 113, "magnetic_order": "ferrimagnetic"}, "notes_on_the_results": {"notes": ["Its heat of solution on Cr1 is −0.11 eV, counted from antiferromagnetic δ-Mn (space group Im-3m, lower in r²SCAN than its usual form), so dissolving it gives off heat. By these energies the host lies above a mixture of other phases, and so can't grow in equilibrium. The conditions that those would set stand in for its growth, with a chemical potential, counted from the element at 0 K, of 0.00 eV for Cr. The heat would be 0.00 eV on Cr2 and 3.24 eV on C. At saturation the heat on Cr1 is 0.00 eV, with chemical potentials, counted from the elements at 0 K, of −0.11 eV for Mn and 0.00 eV for Cr, in equilibrium with elemental Cr, solid Cr₃C₂ from the Materials Project and solid Mn₂C (structure by analogy). That heat depends on how stable solid Mn₂C really is, for which only a predicted structure was used. With little or no cost even then, it may dissolve far beyond the dilute limit, or form a compound that isn't listed. The host lies 113 meV per atom above its competing phases of other formulas, and is taken as level with them for the chemical potentials, which is a convention: setting them by the host and some of those phases could move a heat by many times that much.", "With the Mn on Cr1, relaxing moves the nearest atoms: 2 C by under 0.01 Å; 2 Cr by 0.02 Å outwards. The Mn ends 0.03 Å off the site, and as nearest neighbours has 2 C at 2.06 Å and 2 Cr at 2.46 Å. By the cell's stress and the host's bulk modulus, each atom of Mn would swell the crystal by 0.9 Å³, or 9% of a mean atom's volume. The Mn has a moment of 2.47 μB. A real solute's may fluctuate or be screened, which this calculation can't show, and its size and heat depend on it. The cell has a net moment of 0.96 μB, along the solute's.", "On Cr2 the Mn would change the volume by +0.3 Å³, has a moment of 1.93 μB, and has 3 C at 2.04 to 2.38 Å and 2 Cr at 2.47 Å. On C it would change the volume by +11.0 Å³, has a moment of 0.37 μB, and has 9 Cr at 2.17 to 2.61 Å.", "No site between the atoms was calculated. Each cell was relaxed again after the Mn had been pushed 0.3 Å off its place, so that no symmetry could hold it. That gained no more than 0.02 eV. A lower form may still have been missed. Zero-point motion and the entropy of vibrations are left out."]}, "run_times": {"this_property": ["Choice of a supercell: 2 s on 16 vCPUs (AMD EPYC).", "r²SCAN single point (16 atoms, 1,050 k-points, spin-polarised): 3.1 min on 16 vCPUs (AMD EPYC).", "r²SCAN single point, 10 runs (spin-polarised): from 2.1 min (96 atoms, 18 k-points) to 16 min (96 atoms, 175 k-points) on 16 vCPUs (AMD EPYC), summing to 54 min.", "r²SCAN single point (96 atoms, 175 k-points, spin-polarised): 15 min on 32 vCPUs (Intel Xeon).", "r²SCAN relaxation in a fixed cell, 9 runs (96 atoms, 18 k-points, spin-polarised): from 2.9 min (4 steps) to 9.3 min (5 steps) on 16 vCPUs (AMD EPYC), summing to 47 min.", "Together these used 36 vCPU-hours.", "Its runs, timed or not, include those on the perfect crystal, but not any shared ones behind its elements' energies and its competing phases."]}}